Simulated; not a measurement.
{"formula": "MnSbO4", "space_group": "Cmmm", "property": "Mössbauer parameters", "of": {"nucleus": "121Sb"}, "method": {"name": "r²SCAN", "program": "dft", "known_error": "In our tests its isomer shifts missed 16 measured ones by 0.5 mm/s on average, and its quadrupole couplings missed 83 measured ones of various elements, three of them Sb's, by 10% in the median."}, "notes": ["The parameters are for atoms at rest. Velocities are for the γ ray of 37.13 keV. They are calculated without the U, on the structure and in the magnetic order that r²SCAN+U gave. The coupling is eQVzz, for the ground level's tabulated quadrupole moment Q of −543 mb (Stone, IAEA, INDC(NDS)-0833, 2021).", "The hyperfine field rests on the calculated magnetic order, leaves out its orbital and dipolar parts, and isn't given as a value. At Sb in Pd₂MnSb it was 15% too large (Phys. Rev. C 13, OSTI 7362589).", "The isomer shift is against InSb, from the density at the nucleus by a straight line that is fitted to the measured shifts of 16 sites. In our tests that line put InSb itself at +0.47 mm/s, and not at zero. How well it ranks similar crystals hasn't been tested.", "Spin–orbit coupling is left out, which can move the gradients at and beside Sb. In our tests it moved some heavy elements' by next to nothing, and Bi's in Bi₂Se₃ by over half.", "The gradients are those of the magnetic state, whose order, uneven filling of the orbitals or slight distortion can give a site a gradient or an asymmetry that the structure's symmetry forbids.", "The remaining notes are on the crystal's structure and ground state.", "In our tests on oxides, the gap in r²SCAN with a U missed measured ones by 0.5 eV on average, and was about as often too wide as too narrow.", "r²SCAN+U can choose the wrong magnetic order, or give one to a crystal that really has none."], "caution": "The crystal's structure or ground state is in some doubt; see the notes after the results.", "values": {"sites": {"Sb": {"isomer_shift_mm_per_s": 7.96, "quadrupole_coupling_mm_per_s": 3.3, "Vzz_1e21_V_per_m2": -7.53, "asymmetry": 0.21, "Vzz_axis": "along c", "contact_hyperfine_field_T": null}}}, "structure": {"cell": {"a": 6.445, "b": 7.066, "c": 3.001}, "sites": [["Mn", "2a", 0, 0, 0], ["Sb", "2c", 0.5, 0, 0.5], ["O", "4h", 0.1906, 0, 0.5], ["O", "4i", 0, 0.3164, 0]], "relaxed_in": "r²SCAN+U (U = 1.7 eV on Mn)", "starting_structure": "a calculated one from the Alexandria database"}, "ground_state": {"method": "r²SCAN+U", "program": "dft", "energy_above_hull_meV_per_atom": 0, "magnetic_order": "antiferromagnetic"}, "notes_on_the_results": {"notes": ["At Sb the calculation gives a contact hyperfine field of zero.", "By Löwdin's projections, Sb's valence shell holds 0.99 s and 1.75 p electrons, of which the p orbital along the axis of Vzz holds 0.59 electrons, and the two across it 0.58 each on average. These counts move charge from anions to cations, so they compare only between sites with like neighbours, and to about 0.03 electron. In our tests an imbalance of under 0.2 electron followed the gradient poorly. In a few test crystals an s electron was worth about −19 mm/s of shift, and a p electron +1.", "The remaining notes are on the crystal's structure and ground state.", "The electrons with a U may settle in several states, and this is the lowest that a search found in this cell."]}, "run_times": {"this_property": ["r²SCAN single point (12 atoms, 64 k-points, spin-polarised): 18 s on 4 vCPUs (AMD EPYC).", "r²SCAN single point, 2 runs (12 atoms, 288 k-points, spin-polarised): 16 to 17 s each on 16 vCPUs (AMD EPYC).", "r²SCAN single point with electric field gradients (12 atoms, 288 k-points, spin-polarised): 16 s on 16 vCPUs (AMD EPYC).", "Together these used 14 vCPU-minutes."]}}